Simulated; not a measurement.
{"formula": "BaNbSbO6", "space_group": "P-31c", "property": "point defect", "of": {"defect": "W on Sb's site"}, "method": {"name": "HSE06 supercell at one k-point, with the atoms held where r²SCAN left them after a search in PBEsol, and corrected for its size", "program": "VASP 6.6.1, with our DFT code for the band gap and the permittivities, and pydefect 0.10.1 for the correction"}, "notes": ["Charges from +1 to −1 were calculated, in a supercell of 72 atoms whose images lie 10.7 Å apart. There, at one mean-value k-point, away from Γ, VASP relaxed ten defect structures with PBEsol, and then, with r²SCAN, the best at each charge that the defect held. A relaxation stops, often at its first step in the second functional, once it is predicted to gain under 4 meV more in the first or 8 meV in the second, and that gain is counted. One that runs out of steps may have up to 50 meV left. The size correction (after Kumagai and Oba) uses a static permittivity of 12.2 to 15.5 by axis.", "Where W has a partly filled d or f shell, its levels are less sure, since its structures and spins come from semilocal functionals, and a hybrid too can misplace such a shell.", "Only the nearest neighbours are listed, so longer bonds may be left out.", "In such a compound of Nb, HSE06's gap may be too wide as well as too narrow, and the levels' depths err with it.", "The remaining notes are on the crystal's structure and ground state.", "In a wide-gap oxide of Ti, V, Nb, Ta, Mo or W, the gap in r²SCAN is typically 0 to 15% below the measured edge of absorption, by our tests."], "caution": "Some of these results are doubtful; see the notes after them.", "structure": {"cell": {"a": 5.368, "c": 11.401}, "sites": [["Ba", "2b", 0, 0, 0], ["Nb", "2c", "1/3", "2/3", 0.25], ["Sb", "2d", "2/3", "1/3", 0.25], ["O", "12i", 0.0012, 0.393, 0.6523]], "relaxed_in": "r²SCAN", "starting_structure": "a calculated one from the Alexandria database"}, "values": {"host_band_gap_eV": 4.21, "stable_charges": null, "transition_levels": [{"charges": "+1/0", "above_valence_band_eV": null, "below_conduction_band_eV": null}, {"charges": "0/-1", "above_valence_band_eV": null, "below_conduction_band_eV": null}]}, "ground_state": {"method": "r²SCAN", "program": "our DFT code", "energy_above_hull_meV_per_atom": 47, "magnetic_order": "none"}, "notes_on_the_results": {"notes": ["VASP then ran HSE06 on three of the defect's structures and on the perfect cell, with the atoms held. Those are the states that were stable in r²SCAN or might become so, with any other spin that lay lowest in PBEsol but that neither of the two could hold, and the hybrid hasn't tested any other charge. The valence-band top is the perfect cell's highest level, moved by r²SCAN's step from its k-point to the true top, and the gap of 4.2 eV is HSE06's by our DFT code. These values leave out spin–orbit coupling, which hardly changes the ground state's gap.", "As the Fermi level rises through the gap, the defect's charge seems to go from +1 to 0, then −1. (+1/0) isn't settled: at a charge of 0, the study in r²SCAN, with self-interaction taken out, traps its electron, and the hybrid binds it less than that study does, and by under 0.6 eV if at all, on a structure from that study. Whatever that state's energy, the charges +1 and −1 cross 3.97 eV above the valence-band top and 0.24 eV below the conduction-band bottom, so the donor level is at least that deep. (0/−1) isn't settled: at a charge of 0, the study in r²SCAN, with self-interaction taken out, traps its electron, and the hybrid binds it less than that study does, and by under 0.6 eV if at all, on a structure from that study. The charge of −1 may not be stable at all, since the state at a charge of 0 may lie lower.", "Counting from the valence-band top, the study from r²SCAN's energies, in the same gap, has (+1/0) at 3.34 eV. That study's energy at a charge of 0 isn't plain r²SCAN's, whose self-interaction tends to spread a carrier. The trapped electron's energy is taken from its orbital, as calculated in the same structure without that carrier.", "At a charge of +1, it has 6 O at 1.93 Å, where Sb had 6 O at 1.99 Å. At a charge of −1, it has 6 O at 1.87 to 2.14 Å, where Sb had 6 O at 1.99 Å.", "With self-interaction taken out, the study in r²SCAN traps an electron 0.86 eV from the conduction-band bottom, at a charge of 0. Methods can differ by half an eV or more on such a carrier, even on one structure.", "These further numbers aren't settled. A state at a charge of 0 isn't counted, since a carrier is bound less than in r²SCAN with its self-interaction taken out. If it is counted, then by HSE06's own states, at +1, 0 and −1, (+1/0) lies 0.46 eV below the conduction-band bottom, and (0/−1) lies 0.01 eV below the conduction-band bottom.", "No starting structure put a second electron into the first one's distortion, so a state with two may lie lower than any here, which would deepen its level or add one."], "on_the_method": {"known_error": "Twenty donors' levels were 0.13 eV from measured ones on average, but the eight deeper than 0.1 eV were 0.3 off and the worst 1.2."}}, "run_times": {"this_property": ["Our DFT code, r²SCAN single point (18 atoms, 48 k-points): 11 s on 4 vCPUs (AMD EPYC).", "Our DFT code, HSE06 single point (18 atoms, 32 k-points): 29 s on 16 vCPUs (AMD EPYC).", "Our DFT code, r²SCAN single point with band energies (18 atoms, 75 k-points, bands at 4 k-points): 9 s on 4 vCPUs (AMD EPYC).", "Our DFT code, r²SCAN DFPT Γ-point phonons, permittivity and Born charges with their ground state (18 atoms, 48 k-points, further k-points of its own for the field's response): 33 s on 16 vCPUs (AMD EPYC).", "pydefect, finite-size charge corrections, 17 runs: 2 to 4 s each on 4 vCPUs, summing to 42 s.", "Its runs, timed or not, include those on the perfect crystal, and the semilocal search for the defect's structures."]}}